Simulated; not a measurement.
{"formula": "Y2AuAl", "space_group": "P4/mmm", "property": "relaxed structure and formation energy", "method": {"name": "r²SCAN", "program": "our DFT code", "known_error": "On alloys and other crystals with few anions or none in our tests, it missed measured formation enthalpies by 0.05 eV per atom and volumes by 1.5% on average. Its competing phases and elements may have used any of our builds. Put on one zero, their energies agreed within 0.13 meV per atom in nine of ten, but about one magnetic run in fifty ended in another state."}, "notes": ["A learned potential took the relaxation's first steps, and DFT finished it. No distortion of lower symmetry was looked for, except any that an order of spins or orbitals brings, so the crystal may be unstable against one.", "The values with spin–orbit coupling rest on a further run, with no atom moved. All the others leave it out. In our tests on six compounds, our DFT code and VASP differed by 0.01 eV per atom on average in the coupling's effect on the formation energy.", "The hull is built from a list of measured and predicted phases of these elements, in the same method. Most of those were relaxed by a learned potential and then loosely by DFT, which in a few left the potential's cell as it was.", "In our tests the cohesive energies of 22 transition metals missed by 0.4 eV per atom on average, and a compound carries its elements' errors in proportion.", "The states at the Fermi level are averaged over about 0.1 eV.", "The formation energy is relative to hcp Y (ferromagnetic in r²SCAN, unlike the real metal; the moments lower that metal by about 40 meV per Y atom), fcc Au and fcc Al."], "values": {"formation_energy_eV_per_atom": -0.635, "energy_above_hull_meV_per_atom": 88, "cohesive_energy_eV_per_atom": 4.45, "band_gap_eV": 0.0, "states_at_fermi_level_per_eV_per_atom": 0.64, "unenhanced_sommerfeld_coefficient_mJ_per_K2_per_mol_of_atoms": 1.52, "density_g_per_cm3": 7.08, "volume_Å3_per_atom": 23.56, "magnetic_order": "none", "formation_energy_with_spin_orbit_eV_per_atom": -0.646, "band_gap_with_spin_orbit_eV": 0.0, "states_at_fermi_level_with_spin_orbit_per_eV_per_atom": 0.64, "dimensions_of_bonding": 3, "is_polar": false, "nearest_neighbours_Å": {"Y–Al": 3.13, "Y–Au": 3.13}, "neighbours": {"Y": "4 Au at 3.13 Å, 4 Al at 3.13 Å and 6 Y (2 at 3.60 and 4 at 3.62 Å)", "Au": "8 Y at 3.13 Å and 2 Au at 3.60 Å", "Al": "8 Y at 3.13 Å [cube]"}, "shortest_distances_of_other_pairs_Å": {"Al–Al": 3.6, "Au–Al": 3.62}, "lowest_mixture_of_other_formulas": [{"formula": "YAl2", "space_group": "Fd-3m", "share_of_atoms": 0.375, "formation_energy_eV_per_atom": -0.581, "structure_is_from": "the Materials Project"}, {"formula": "Y2Au", "space_group": "Pnma", "share_of_atoms": 0.375, "formation_energy_eV_per_atom": -0.709, "structure_is_from": "the Materials Project"}, {"formula": "YAu", "space_group": "Cmcm", "share_of_atoms": 0.25, "formation_energy_eV_per_atom": -0.957, "structure_is_from": "the Materials Project"}], "energy_above_that_mixture_meV_per_atom": 88}, "structure": {"cell": {"a": 5.118, "c": 3.599}, "sites": [["Y", "2e", 0, 0.5, 0.5], ["Au", "1a", 0, 0, 0], ["Al", "1c", 0.5, 0.5, 0]], "relaxed_in": "r²SCAN", "before_relaxation": {"source": "a calculated one from the Alexandria database", "space_group": "P4/mmm", "cell": {"a": 5.139, "c": 3.609}, "sites": [["Y", "2e", 0, 0.5, 0.5], ["Au", "1a", 0, 0, 0], ["Al", "1c", 0.5, 0.5, 0]]}}, "notes_on_the_results": {"notes": ["Another structure of this formula, one from Alexandria in space group Amm2, lies 57 meV per atom below the crystal. That structure has a formation energy of −0.692 eV per atom and 24.3 Å³ per atom, and is listed with 4 atoms in its primitive cell. On its own mesh of k-points, that structure's gap is zero in r²SCAN.", "No lower state came from starting with parallel or opposed spins."]}, "run_times": {"relaxation_and_ground_state": ["The learned potential PET-MAD, first guess at the structure, which DFT may not use (4 atoms): 12 s on 4 vCPUs (AMD EPYC).", "Our DFT code, r²SCAN single point, 11 runs: from 3 s (4 atoms, 320 k-points, light settings) to 10 s (8 atoms, 192 k-points, spin-polarised, light settings) on 4 vCPUs (AMD EPYC), summing to 61 s.", "Our DFT code, r²SCAN relaxation (4 atoms, 400 k-points, 4 steps): 5 s on 4 vCPUs (AMD EPYC).", "Our DFT code, r²SCAN relaxation (4 atoms, 2,106 k-points, 4 steps): 6 s on 16 vCPUs (AMD EPYC).", "Our DFT code, r²SCAN single point with band energies (4 atoms, 448 k-points, bands at 228 k-points): 5 s on 4 vCPUs (AMD EPYC).", "Our DFT code, r²SCAN single point with density of states (4 atoms, 1,458 k-points): 8 s on 4 vCPUs (AMD EPYC).", "Our DFT code, r²SCAN+SOC single point with density of states (4 atoms, 1,458 k-points): 8 s on 16 vCPUs (AMD EPYC).", "Together these used 9.8 vCPU-minutes."]}}